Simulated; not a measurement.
{"formula": "Li6NiBr8", "space_group": "Fm-3m", "property": "Bader charges", "method": {"name": "r²SCAN+U (U = 2.4 eV on Ni), with Bader's analysis of the density", "program": "our DFT code", "known_error": "In our tests on over 100 crystals, our DFT code's and VASP's mean charges of an element differed by 0.01 e in the median, and by about 0.3 e at most, in perchlorates, where our DFT code's match a calculation with all the electrons."}, "notes": ["Sites are numbered by element in the order of the structure's list, and are given only where an element's atoms differ by 0.05 e or more.", "A Bader charge is not an oxidation state: in a salt it's usually smaller, and in an alloy it also counts how the atoms share the space.", "Our own script averages the atoms' charges, and gives any maximum of the density on a bond between two like atoms of a non-metal or metalloid to those atoms.", "The remaining notes are on the crystal's structure and ground state.", "In our tests on five chlorides and bromides, the gap in r²SCAN with a U was up to 1.5 eV too narrow.", "r²SCAN+U can choose the wrong magnetic order, or give one to a crystal that really has none."], "structure": {"cell": {"a": 10.906}, "sites": [["Li", "24d", 0, 0.25, 0.25], ["Ni", "4a", 0, 0, 0], ["Br", "8c", 0.25, 0.25, 0.25], ["Br", "24e", 0.2374, 0, 0]], "relaxed_in": "r²SCAN+U (U = 2.4 eV on Ni)", "starting_structure": "a calculated one, made by putting other elements into a structure from the Materials Project or the Crystallography Open Database and relaxing it with the learned potential PET-OMat"}, "values": {"mean_charges_e": {"Li": 0.91, "Ni": 1.03, "Br": -0.81}, "charges_of_unlike_sites_e": {"Br1": -0.91, "Br2": -0.78}, "mean_basin_volumes_Å3": {"Li": 3.9, "Ni": 11.3, "Br": 36.1}}, "ground_state": {"method": "r²SCAN+U", "program": "our DFT code", "energy_above_hull_meV_per_atom": 8, "magnetic_order": "antiferromagnetic"}, "run_times": {"this_property": ["Our DFT code, r²SCAN+U single point with Bader charges (30 atoms, 64 k-points, spin-polarised): 27 s on 16 vCPUs (Intel Xeon)."]}}